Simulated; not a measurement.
{"what": "the Cl 2p, Si 2p and O 1s XPS lines at a defect", "defect": "a dangling bond on Si, backed by three Si (a centre of the Pb family)", "passivant": "Cl", "place": "0.9 Å into the Si from interface 1, Si(001) under SiO₂", "stack": "SiO₂ on Si(001) (model 3)", "series": ["XPS lines: one dangling bond's passivants (at H106, a dangling bond on Si, backed by three Si (a centre of the Pb family)) in a stack of SiO₂ on Si(001) (model 3), by the passivant"], "model": "The clean cell has 208 atoms and is 10.9 × 10.9 Å in the plane. It repeats 18 Å of Si and 12 Å of amorphous SiO₂, with no vacuum. In the plane the Si has r²SCAN's lattice constant (a = 5.444 Å). The film is one small, fully bonded network of about 2.2 g/cm³, which stands in for the glass. The channel's atoms with one, two and three bonds to O number 2, 5 and 2 at interface 1, and 2, 5 and 0 at interface 2. The cell is one of 48 networks that were annealed by switching bonds under a model of springs, with six H atoms on chosen sorts of site. The learned potential PET-MAD relaxed the lowest, and r²SCAN chose among eight for a low energy, a clean gap, a small field in the channel and a usual density. The cell was aged until 47 anneals and pushes with PET-MAD proposed nothing that r²SCAN put 0.01 eV lower. r²SCAN then relaxed its atoms and its period. A real interface has many local structures, and this is only one. The disorder of so small a cell leaves a built-in field of about 0.5 V/nm in the film, in HSE06, which shifts its levels with depth.", "method": "XPS binding energies by ΔSCF in VASP 6.6.1, with plane waves to 420 eV and PAW potentials, in the screened hybrid HSE06, the meta-GGA r²SCAN and the GGA PBEsol, each self-consistent. A binding energy is the total energy with one core electron taken from one atom, less the ground state's, with the atoms held. The valence electrons relax about the hole. The hole is spherical and has no spin, and the other core electrons are frozen, so there are no multiplets, spin–orbit splittings, satellites or widths. The structures were relaxed beforehand in our DFT code's HSE06. The runs have the one k-point (¼, ¼, ¼). The electron leaves the cell, and the hole's periodic images are removed by this study's own solution of Komsa and Pasquarello's model, with the layers' calculated optical permittivities. That leaves a lone hole at its nearest interface, with the thick layer on each side going on for ever, and with any layer of under 8.5 Å between them as it is. No layer has free carriers. The defect has the lowest form that a search found near its site, from starts that were built by rule or proposed by learned potentials. It's named as it was built, and its bonds show what it became. Only a few of the added and near atoms have a hole. Most near ones were picked for a bond to an added atom or for the largest change of their potential in our DFT code, so they aren't typical. Each charge has the spin that a search for lower electronic states found in our DFT code, and keeps it with the hole. Of the charges that stayed at the defect, those given are up to three that HSE06 has lowest as the Fermi level crosses the gap of Si, with the one at its top, and the neutral one of a bare O vacancy. None under −4 was tried, and those over +4 only for some impurities and added protons. The defect's own images are removed by that model too, with static permittivities, and its cell is lined up with the clean stack at the far atoms. The PAW files are Cl_GW, H, O and Si_GW. VASP's warning from BRMIX comes once, as a charged cell's run starts from neutral atoms' densities, and is harmless there. Where mixing didn't settle, a run went on by direct minimisation, and any error from FEXCP is that first try's.", "known_errors": "Against measurements, this study's HSE06 values (r²SCAN's at metals) were off on average by 0.32 eV (28.4%) in 55 shifts of atoms at interfaces or defects (with the right sign in 50 of the 51 of 0.3 eV or more), 0.33 eV (12.1%) in 16 shifts between layers (with the right sign in 16 of the 16 of 0.3 eV or more) and 0.42 eV (42% of a typical shift of 1 eV) in 38 lines counted from another element's or from a metal's Fermi level. Our marks are 25% with nine right signs in ten for each of the first two groups, and 0.5 eV for the third. By those, the first misses. Without GeO₂'s values, whose miss led us to change Ge's PAW file, the first group was 0.29 eV (26.6%) off, and the first misses. 49 more measured values have no calculated one. A measured peak's assignment to a bonding is itself often inferred, and some were measured on another shell, as Ga's and Ge's 3d. Of the shifts in the first two groups, Si's 36 were 0.20 eV (10.8%) off; O's 12 were 0.50 eV (32.1%) off. As a test of the frozen core, HSE06's shifts between gas molecules were set against all-electron ΔSCF in PySCF: Cl 2p was, on average over 2 shifts, 0.04 eV (4%) too large; Si 2p was, on average over 5 shifts, 0.26 eV (12%) too large; O 1s was, on average over 15 shifts, 0.02 eV (1%) off. In r²SCAN, a cell of twice the area moved six shifts in three clean stacks by up to 0.04 eV (4% of a shift of 1 eV), and a 4 × 4 mesh of k-points by up to 0.01. A shift between two layers includes this model's interface dipole. Its error can only be judged from the band offsets, which have the functional's own error too. In our DFT code's HSE06 its barrier for holes from Si into amorphous SiO₂, as a mean over its interfaces, is 0.69 eV (15%) under the median of 4 laboratories' measurements. Over this study's defects the size checks average 0.02, 0.03 and 0.07 eV at charges 0, ±1 and ±2 (about 9, 3 and 6% of the initial-state changes), though far-reaching forms have none. At ±3 and ±4, where few have one, the correction for the defect's images averages 0.4 eV (25%). No higher charge has one, so those are the least sure. ", "conventions": "A shift is positive where the binding energy is higher, and counts from a layer's mean line in the clean stack: Si 2p from that of the Si and O 1s from that of the amorphous SiO₂. A mean line is that of the layer's regular inner atoms, with their mean initial state and the mean screening of up to three of them. A shift's initial-state part is that of the core's Kohn–Sham level in the ground state, and its final-state part is the rest, which comes from how the hole is screened. Each binding energy is calculated as a difference from the same line in a gas, and put on an absolute scale by the measured Cl 2p₃/₂ at 207.22 eV in HCl (as given in Jolly, Lawrence Berkeley Laboratory report LBL-2565, 1974, on an old scale that is probably about 0.2 eV low), Si 2p at 107.3 eV in SiH₄ (as given in Ozaki, arXiv:1607.05544, 2016) and O 1s at 539.9 eV in H₂O (as given in Huang, J. Chem. Theory Comput., 20, 7990, 2024). A shift uses no measured value. The valence edge of Si is its bulk's, at the layer's middle in the clean stack, in each functional's own bands, and a crystal's includes spin–orbit coupling. Its distance from this cell's last filled level is our DFT code's, with r²SCAN's for PBEsol. A measurement from the Fermi level is higher by that level's height over the edge. An IAO charge is an atom's charge in our DFT code's intrinsic atomic orbitals, in HSE06, without the hole. Atoms keep their numbers in the clean stack. A depth counts from the plane that divides two layers, which an interface's own atoms can lie on either side of. Both interfaces are Si(001) under SiO₂. Added atoms follow the last. A change is an atom's binding energy with the defect, less its own in the clean stack. Places in Å count from the defect's centre, with z across the layers.", "mean_lines_of_the_clean_stack": [{"line": "Si 2p", "layer": "Si", "inner_atoms": 72, "of_which_a_hole_counts_in_the_mean": 1, "shift_eV": "the zero", "Si 2p binding energy from the valence edge of Si, eV": {"HSE06": 99.15, "r²SCAN": 99.28, "PBEsol": 99.6}, "standard_deviation_of_their_initial_state_shifts_in_PBEsol_eV": 0.08, "slope_of_the_layer's_initial_state_shifts_along_z_in_PBEsol_eV_per_nm": -0.02, "part of the line that is screening by the other layers, in the continuum model, eV": 0.02}, {"line": "Si 2p", "layer": "amorphous SiO₂", "inner_atoms": 17, "of_which_a_hole_counts_in_the_mean": 3, "shift_eV": {"HSE06": 4.18, "r²SCAN": 4.29, "PBEsol": 3.9}, "Si 2p binding energy from the valence edge of Si, eV": {"HSE06": 103.33, "r²SCAN": 103.57, "PBEsol": 103.5}, "standard_deviation_of_their_initial_state_shifts_in_PBEsol_eV": 0.23, "slope_of_the_layer's_initial_state_shifts_along_z_in_PBEsol_eV_per_nm": 0.71, "part of the line that is screening by the other layers, in the continuum model, eV": -0.23}, {"line": "O 1s", "layer": "amorphous SiO₂", "inner_atoms": 27, "of_which_a_hole_counts_in_the_mean": 3, "shift_eV": "the zero", "O 1s binding energy from the valence edge of Si, eV": {"HSE06": 532.31, "r²SCAN": 532.62, "PBEsol": 532.79}, "standard_deviation_of_their_initial_state_shifts_in_PBEsol_eV": 0.16, "slope_of_the_layer's_initial_state_shifts_along_z_in_PBEsol_eV_per_nm": 0.71, "part of the line that is screening by the other layers, in the continuum model, eV": -0.23}], "the_same_atoms_in_the_clean_stack": [{"atom": "Si100", "place": "0.9 Å into the Si from interface 1", "bonds_angstrom": {"H106": 1.488, "Si105": 2.307, "Si92": 2.325, "Si93": 2.361}, "iao_charge": 0.04, "Si 2p shift, eV": {"HSE06": 0.0, "r²SCAN": 0.02, "PBEsol": -0.04}, "parts_of_PBEsol's_shift_eV": {"initial_state": -0.34, "final_state": 0.3}}, {"atom": "O172", "place": "3.0 Å into the amorphous SiO₂ from interface 1", "bonds_angstrom": {"Si135": 1.612, "Si127": 1.619}, "bond_angles_degrees": [138], "iao_charge": -0.92, "O 1s shift, eV": {"HSE06": -0.17, "r²SCAN": -0.18, "PBEsol": -0.17}, "parts_of_PBEsol's_shift_eV": {"initial_state": -0.1, "final_state": -0.07}}], "with_the_defect": [{"charge": "0", "net_spin_moment_mu_B": 0, "Fermi levels at which our DFT code's HSE06 has it lowest of the charges that stayed at the defect, in eV over the valence edge of Si where that layer comes nearest, in a gap of 1.13 eV": [0.0, 1.13], "place": "0.2 Å into the Si from interface 1", "new_bonds_angstrom": {"Si100–Cl209": 2.07}, "atoms_with_a_hole": [{"atom": "Cl209", "which": "added", "place": "0.4 Å into the amorphous SiO₂ from interface 1", "bonds_angstrom": {"Si100": 2.072}, "iao_charge": -0.27, "Cl 2p₃/₂ binding energy from the valence edge of Si, eV": {"HSE06": 198.38, "r²SCAN": 198.67, "PBEsol": 198.77}}, {"atom": "Si100", "which": "bonded to the added Cl", "place": "0.9 Å into the Si from interface 1", "bonds_angstrom": {"Cl209": 2.072, "Si105": 2.297, "Si92": 2.319, "Si93": 2.365}, "iao_charge": 0.25, "Si 2p shift, eV": {"HSE06": 0.71, "r²SCAN": 0.72, "PBEsol": 0.61}, "parts_of_PBEsol's_shift_eV": {"initial_state": 0.34, "final_state": 0.27}, "change_eV": {"HSE06": 0.72, "r²SCAN": 0.69, "PBEsol": 0.65}, "parts_of_PBEsol's_change_eV": {"initial_state": 0.68, "final_state": -0.03}}, {"atom": "O172", "which": "3.8 Å from the defect's centre", "place": "3.0 Å into the amorphous SiO₂ from interface 1", "bonds_angstrom": {"Si135": 1.611, "Si127": 1.616}, "bond_angles_degrees": [139], "iao_charge": -0.92, "O 1s shift, eV": {"HSE06": -0.29, "r²SCAN": -0.29, "PBEsol": -0.28}, "parts_of_PBEsol's_shift_eV": {"initial_state": -0.16, "final_state": -0.12}, "change_eV": {"HSE06": -0.12, "r²SCAN": -0.11, "PBEsol": -0.11}, "parts_of_PBEsol's_change_eV": {"initial_state": -0.06, "final_state": -0.05}}], "near_atoms_angstrom": {"Si100": [0.61, -0.51, -0.66], "Cl209": [-0.61, 0.51, 0.67], "Si105": [1.99, -1.56, 0.84], "Si92": [-0.66, -1.87, -2.05], "Si93": [2.09, 0.88, -1.87], "O174": [2.54, -0.24, 1.68], "O107": [-2.48, 1.82, -1.48], "O200": [1.36, -2.56, 1.98], "O108": [-1.2, 3.54, -0.32], "O190": [-2.41, -2.83, 0.63], "O172": [1.2, 1.63, 3.21], "Si135": [2.18, 0.35, 3.16], "Si99": [-1.68, -3.47, -0.68], "Si82": [0.71, 2.28, -3.16], "Si97": [-2.71, 2.93, -0.33], "O197": [-3.26, 2.17, 0.99], "O192": [-2.8, 0.78, 3.16], "Si103": [3.51, -2.95, -0.3], "Si84": [0.81, -3.14, -3.36]}, "PBEsol's initial-state changes of the near atoms' lines, with no hole, eV": {"Si100 2p": 0.68, "Si105 2p": -0.06, "Si92 2p": 0.01, "Si93 2p": 0.04, "O174 1s": 0.0, "O107 1s": -0.02, "O200 1s": 0.0, "O108 1s": -0.04, "O190 1s": -0.02, "O172 1s": -0.06, "Si135 2p": -0.02, "Si99 2p": 0.01, "Si82 2p": 0.03, "Si97 2p": -0.02, "O197 1s": -0.01, "O192 1s": -0.01, "Si103 2p": -0.02, "Si84 2p": 0.03}}], "agreement_of_the_functionals_on_the_changes": {"margin": 0.1, "all methods": {"on_each_atom's_sign": {"agree": 2, "disagree": 0}, "on_each_pair's_order": {"agree": 1, "disagree": 0}}, "r²SCAN against HSE06": {"on_each_atom's_sign": {"agree": 2, "disagree": 0}, "on_each_pair's_order": {"agree": 1, "disagree": 0}, "mean_difference": -0.01, "mean_absolute_difference_as_percent_of_the_mean_size": 4.8, "mean_absolute_difference_in_changes_between_atoms_as_percent_of_their_mean_size": 4.8}, "PBEsol against HSE06": {"on_each_atom's_sign": {"agree": 2, "disagree": 0}, "on_each_pair's_order": {"agree": 1, "disagree": 0}, "mean_difference": -0.03, "mean_absolute_difference_as_percent_of_the_mean_size": 9.5, "mean_absolute_difference_in_changes_between_atoms_as_percent_of_their_mean_size": 9.5}}, "median minutes for one hole on 32 CPUs, with each functional starting from the last one's orbitals": {"PBEsol": 2.4, "r²SCAN": 3.2, "HSE06": 12.0}, "run_times": ["single points of the ground state in VASP, in PBEsol, then r²SCAN, then HSE06, 2 runs (208 atoms): 913 to 1,495 s each on 32 vCPUs (AMD EPYC, Intel Xeon).", "single points with a core hole in VASP, in PBEsol, then r²SCAN, then HSE06, 12 runs (208 atoms): 867 to 1,461 s each on 32 vCPUs (AMD EPYC, Intel Xeon)."]}